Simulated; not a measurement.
{"formula": "GdSBr", "space_group": "P2_1/c", "property": "magnetic ground state among collinear orders", "method": {"name": "r²SCAN+rVV10", "program": "dft", "known_error": "On compounds whose moments are Gd's in our tests, it told rightly whether a magnet has a net moment or is an antiferromagnet in 74 of 88, and gave a net moment to 14 of the 68 antiferromagnets. Its competing phases and elements may have used any of our builds. Put on one zero, their energies agreed within 0.13 meV per atom in nine of ten, but about one magnetic run in fifty ended in another state."}, "notes": ["The moments are spins alone, and a site's is that within a sphere whose radius is about 0.4 of its atom's shortest bond.", "The gap in r²SCAN+rVV10 is typically 20 to 30% too narrow, by our tests."], "caution": "Some of these results are doubtful; see the notes after them.", "values": {"magnetic_order": "antiferromagnetic", "kind_of_order_is_decided_in_this_method": false, "net_moment_μB_per_formula_unit": 0.0, "site_moments_μB": {"Gd": [6.97, -6.97]}, "list_of_orders": [{"order": "spins opposed in all of the Gd–Gd pairs at 4.07 Å, none at 4.23 Å, none at 4.82 Å, all at 5.23 Å and all at 5.65 Å", "energy_meV_per_magnetic_atom": -1.5}, {"order": "the ground state's order (spins opposed in all of the Gd–Gd pairs at 4.07 Å, none at 4.23 Å, all at 4.82 Å, all at 5.23 Å and none at 5.65 Å)", "energy_meV_per_magnetic_atom": -1.4}, {"order": "spins opposed in all of the Gd–Gd pairs at 4.07 Å, half at 4.23 Å, none at 4.82 Å, half at 5.23 Å and half at 5.65 Å", "energy_meV_per_magnetic_atom": -1.3}, {"order": "spins opposed in all of the Gd–Gd pairs at 4.07 Å, half at 4.23 Å, all at 4.82 Å, half at 5.23 Å and half at 5.65 Å", "energy_meV_per_magnetic_atom": -1.3}, {"order": "parallel spins", "energy_meV_per_magnetic_atom": 0}]}, "structure": {"cell": {"a": 6.783, "b": 6.93, "c": 6.786, "beta": 99.21}, "sites": [["Gd", "4e", 0.1803, 0.0372, 0.2903], ["S", "4e", 0.0577, 0.7393, 0.5077], ["Br", "4e", 0.4161, 0.117, 0.7126]], "relaxed_in": "r²SCAN+rVV10", "starting_structure": "a calculated one from the Materials Project"}, "ground_state": {"method": "r²SCAN+rVV10", "program": "dft", "energy_above_hull_meV_per_atom": 0}, "notes_on_the_results": {"notes": ["By their coarse meshes of k-points, the list's energies can be several meV off.", "The magnetic order is undecided, since the lowest states are too close to rank with confidence. One of them has a net moment of 3.5 μB per formula unit, and the values are for another. Spins are opposed in all of the Gd–Gd pairs at 4.07 Å and in none at 4.23 Å. The spins form alternating (001) layers, 3.3 Å apart. The pairs that S or Br bridges at over 140° are Gd–S–Gd at 5.23 Å (145°), all opposed; and Gd–Br–Gd at 5.65 Å (145°), all parallel.", "This is the lowest state found from 13 collinear starts. The list's distances and energies, per Gd, are from rougher runs with fewer k-points, on the structure relaxed from parallel spins. With the full k-points, and relaxed only where that promised a gain, this state lies 1.4 meV per Gd below parallel spins. Relaxing this order promised next to no gain, so its structure is the one to which the parallel start relaxed. The order that is lowest in the list has no final run to set against this one, so the pattern of the opposed spins is in doubt. In the rougher runs, an opposed order at −1.2 meV per Gd has a gap in r²SCAN+rVV10 that is 0.07 eV wider than parallel spins'. The list leaves out further states, from −1.2 up."]}}